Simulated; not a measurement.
{"formula": "C8H8N2S2", "space_group": "P2_1/c", "property": "refractive index and optical absorption", "method": {"name": "r²SCAN+rVV10 by independent particles, moved to HSE06's gap, without excitons, local fields, phonons or spin–orbit coupling", "program": "dft", "known_error": "In our tests on three crystals of molecules or rare-gas atoms the refractive index was 6 to 9% too high, partly because their relaxed cells are denser than the measured ones."}, "notes": ["Local fields, which are strong in a molecule or a molecular ion, would lower the index most along its bonds, and can halve the birefringence.", "The onsets rest on HSE06's gap, which is too narrow in such crystals, and leave out excitons, which lower a real edge and so take back much of that error, or reverse it. In our two tests, that gap lay 0.3 and 0.4 eV above the measured edge of absorption.", "The remaining notes are on the crystal's structure and ground state.", "In a crystal of molecules, the gap in r²SCAN+rVV10 was typically 35 to 45% narrower than by G₀W₀ in our tests."], "values": {"refractive_index_at_long_wavelengths": 1.97, "electronic_permittivity": 3.87, "refractive_index_at_589_nm": 2.07, "refractive_index_at_589_nm_by_polarisation": {"at 21° from a": 1.72, "along b": 2.18, "at 14° from c": 2.26}, "birefringence_at_long_wavelengths": 0.446, "birefringence_at_589_nm": 0.535, "abbe_number": 12, "onset_of_direct_absorption_at_1_per_μm_eV": 3.19, "onset_above_band_gap_eV": 0.04, "onset_of_direct_absorption_at_10_per_μm_eV": 3.57, "direct_absorption_at_589_nm_per_μm": 0, "efficiency_of_an_ideal_solar_cell_0.5_μm_thick_by_direct_absorption_percent": 2.8}, "structure": {"cell": {"a": 4.089, "b": 13.929, "c": 14.937, "beta": 96.92}, "sites": [["C", "4e", 0.0078, 0.1068, 0.2542], ["C", "4e", 0.0549, 0.1956, 0.7588], ["C", "4e", 0.0832, 0.7435, 0.6736], ["C", "4e", 0.1088, 0.6565, 0.1754], ["C", "4e", 0.1468, 0.1541, 0.1859], ["C", "4e", 0.1712, 0.2458, 0.6886], ["C", "4e", 0.2518, 0.6026, 0.1041], ["C", "4e", 0.2692, 0.0968, 0.1136], ["H", "4e", -0.0002, 0.5294, 0.2483], ["H", "4e", 0.0735, 0.1182, 0.7617], ["H", "4e", 0.1768, 0.7037, 0.6198], ["H", "4e", 0.1687, 0.2045, 0.0212], ["H", "4e", 0.2878, 0.2073, 0.6379], ["H", "4e", 0.3603, 0.1015, 0.9835], ["H", "4e", 0.4309, 0.5001, 0.1947], ["H", "4e", 0.4829, 0.0242, 0.5824], ["N", "4e", 0.2723, 0.1388, 0.0343], ["N", "4e", 0.3848, 0.5181, 0.1282], ["S", "4e", 0.2347, 0.6456, 0.9987], ["S", "4e", 0.4013, 0.5165, 0.6337]], "relaxed_in": "r²SCAN+rVV10", "starting_structure": "a measured one from the Crystallography Open Database"}, "ground_state": {"method": "r²SCAN+rVV10", "program": "dft", "energy_above_hull_meV_per_atom": 162, "magnetic_order": "none"}, "notes_on_the_results": {"notes": ["Every transition is moved up by 0.77 eV, which makes the least direct gap 3.15 eV, as in HSE06. That is also its band gap.", "The transition across r²SCAN+rVV10's least direct gap, at Γ, is forbidden or nearly so: its Kane energy 2|p|²/m is under 0.01 eV. The first transition at that point whose mean Kane energy is 1 eV or more lies 0.66 eV higher.", "Some polarisation reaches 1 per μm at 3.16 eV, and at 3.29 eV all of them do, a spread of 0.12 eV. The first polarisation lies along c and the last along a, 83° apart.", "Up to 10 eV, the mean ε₂, smoothed by 0.1 eV, has peaks of 4.0 at 4.0 eV, 3.4 at 4.8 eV, 4.2 at 5.2 eV and 2.5 at 7.1 eV.", "Sunlight (AM1.5G) offers 1.2 mA/cm² above the band gap of 3.15 eV, of which a film 500 nm thick on a mirror, with no reflection at its front, absorbs 1.1. With only the radiative loss of a perfect absorber with that gap, a film's efficiency would be 2.8%.", "The remaining notes are on the crystal's structure and ground state.", "Its volume ends 6% smaller than in the measured structure from which it began. The calculation leaves out thermal and zero-point expansion."]}, "run_times": {"this_property": ["HSE06 single point with band energies (80 atoms, 12 k-points, bands at 6 k-points): 42 s on 32 vCPUs (Intel Xeon).", "r²SCAN+rVV10 single point with independent-particle optics (80 atoms, 24 k-points, 323 bands, k·p interpolation between the k-points): 79 s on 16 vCPUs (Intel Xeon).", "r²SCAN+rVV10 single point with independent-particle optics (80 atoms, 24 k-points, 1 k-point for the optics, 105 empty bands): 50 s on 16 vCPUs (Intel Xeon).", "Together these used 57 vCPU-minutes."]}}